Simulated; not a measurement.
{"formula": "CaMn2Si2", "space_group": "I4/mmm", "property": "electric field gradients and quadrupole couplings", "method": {"name": "r²SCAN", "program": "dft", "known_error": "In our tests on 74 crystals, none a known magnet or with a U, 83 quadrupole couplings lay typically 10% from the measured ones, but small ones can be far off, and in four salts with nearly degenerate d orbitals Fe's Mössbauer splittings were mostly 1.6 to 3 times too large."}, "notes": ["The gradients are for atoms at rest. Vzz is the tensor's principal value of largest size. A coupling is the size of eQVzz/h, for the isotope's tabulated quadrupole moment Q (Stone, IAEA, INDC(NDS)-0833, 2021).", "The gradients are those of the magnetic state, whose order, uneven filling of the orbitals or slight distortion can give a site a gradient or an asymmetry that the structure's symmetry forbids. Where it makes a site's atoms differ, the largest is given. An NQR line leaves out the hyperfine field of that order, which would split it.", "The remaining notes are on the crystal's structure and ground state.", "r²SCAN can give a metal moments that are too large, or that the real one lacks, and can choose the wrong order.", "r²SCAN's large moments on Mn made several metals' volumes over 5% too large in our tests."], "caution": "Some of these results are doubtful; see the notes after them.", "values": {"sites": {"Ca": {"Vzz_1e21_V_per_m2": -0.64, "asymmetry": 0.0, "isotope": "43Ca", "quadrupole_coupling_size_MHz": 0.631, "highest_NQR_line_MHz": 0.135}, "Mn": {"Vzz_1e21_V_per_m2": 1.25, "asymmetry": 0.0, "Vzz_axis": "along c", "isotope": "55Mn", "quadrupole_coupling_size_MHz": 9.94, "highest_NQR_line_MHz": 2.98}, "Si": {"Vzz_1e21_V_per_m2": 2.61, "asymmetry": 0.0}}}, "structure": {"cell": {"a": 4.104, "c": 10.438}, "sites": [["Ca", "2a", 0, 0, 0], ["Mn", "4d", 0, 0.5, 0.25], ["Si", "4e", 0, 0, 0.384]], "relaxed_in": "r²SCAN", "starting_structure": "a calculated one from the Open Quantum Materials Database"}, "ground_state": {"method": "r²SCAN", "program": "dft", "energy_above_hull_meV_per_atom": 0, "magnetic_order": "antiferromagnetic"}, "notes_on_the_results": {"notes": ["By Löwdin's projections, Mn's d orbitals hold 5.63 electrons, and dxy + dx²−y² − (dxz + dyz)/2 − dz² is +0.02, with z along the axis of Vzz. These counts move charge from anions to cations, so they compare only between sites with like neighbours, and to about 0.03 electron. A positive imbalance makes Vzz more positive, but uneven p orbitals, which aren't counted, often outweigh it.", "At Ca and Si, a coarser mesh of k-points may change the gradient by up to a quarter, or by 0.04 × 10²¹ V/m² where it is small."]}, "run_times": {"this_property": ["r²SCAN single point with electric field gradients (5 atoms, 4,608 k-points, spin-polarised): 33 s on 16 vCPUs (AMD EPYC).", "r²SCAN single point with electric field gradients (5 atoms, 2,048 k-points, spin-polarised): 47 s on 4 vCPUs (AMD EPYC).", "r²SCAN single point (5 atoms, 972 k-points, spin-polarised): 38 s on 4 vCPUs (AMD EPYC).", "Together these used 14 vCPU-minutes."]}}